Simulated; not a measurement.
{"property": "capture of carriers at a defect's level", "host": "Hf₀.₅Zr₀.₅O₂ in hafnia's polar orthorhombic form, with Hf and Zr in alternate (001) planes", "formula": "HfZrO4", "space_group": "Pc", "defect": "Ti on a site of Hf next to Y on a site of Zr", "symbol": "Ti_Hf–Y_Zr", "level": "(0/-1)", "method": "Every value is calculated by DFT, and not measured, in our plane-wave PAW DFT code. Each is under its method's name: the screened hybrid HSE06; DD-r²SCAN, which is r²SCAN with a share of 1/ε∞ = 0.205 of unscreened exact exchange; the middle-range hybrid HISS; or plain r²SCAN, whose gap is too narrow. The cell has 144 sites, on r²SCAN's lattice, with one mean-value k-point and smooth cutoffs centred on 510 eV (HSE06 and HISS) and 540 eV (DD-r²SCAN and r²SCAN). Each charge's start came from a search of many sites, shapes and spins in r²SCAN and HSE06, on an earlier build. HSE06 relaxed those starts. To find two states that a downhill path joins, one charge's structure is then given the other charge and relaxed. Each method relaxed both states at those spins, and followed each along the line through the minima, with closed shells kept unpolarised. Lower electronic states were searched for at both minima's structures, and not at the other points. The points take a looser SCF tolerance than the default, which moved a test's energy by under 0.2 meV. Where the carrier leaves its orbital on the defect, the difference of the two curves is extended as a straight line. Levels have Kumagai and Oba's correction (Phys. Rev. B 89, 195205), and count from that method's own band edges. The ions beyond the cell are added, as a second vibration that a point charge displaces, to the relaxation energies, Huang–Rhys factors, light, barriers and cross-sections. Cross-sections follow Alkauskas, Yan and Van de Walle (Phys. Rev. B 90, 075202), on each method's anharmonic curves. All take HSE06's electron–phonon coupling with the bands within 26 meV of the edge, uncorrected for the cell's charge, and a point charge's Sommerfeld factor at HSE06's harmonic mean mass. That analysis is by our own code. There is no spin–orbit coupling, dispersion term, vibrational entropy or narrowing of the gap by vibrations.", "lab_check": {"result": "This kind missed most of the marks that were set before it was compared with measurements. Only its levels passed. The figures are HSE06's, mostly for Si, Ge and GaN, and no gate oxide or silicon nitride was checked.", "levels": "Passed in HSE06 and DD-r²SCAN, and missed in the other two. 55 of 57 were found, and missed by 0.13 eV on average (10% of the gap), and by up to 0.67. DD-r²SCAN's missed by 0.13, HISS's by 0.18 and r²SCAN's by 0.28. Differences within a host missed by 0.14 eV, which is 90% of their mean size, though those over 0.2 eV had the right sign in 93% of pairs. The only three in oxides (Ga₂O₃ and ZnO) were all about 0.4 eV too shallow (34 to 71% of their depth). HSE06's gaps of GaN and AlN are 8% too narrow, and the other hybrids' 5 to 16% too wide. Oxides' gaps may be further off.", "relaxation_energies": "Missed. 20 were too large by 0.17 eV on average (53% of the measured mean), as an offset and not a factor, and the other hybrids' were larger still. In GaN about 0.07 eV of that comes from how the measured ones are defined. Changes within a host were good to 28%, and those over 0.1 eV had the right sign in 96% of pairs. Ten phonon energies were 37% too low, largely as they leave out the ions beyond the cell.", "light": "Missed. All 16 energies were too low, by 0.45 eV on average (17%; DD-r²SCAN's missed by 12% and HISS's by 11%) and by up to 1.3 in ZnO, though changes over 0.2 eV within a host all had the right sign. Ten widths in GaN were within 11% on average, but their order was unreliable.", "cross_sections": "Missed badly. 30 of 44 got a value. The 16 that release under three times their relaxation energy were off by a median factor of 10, and by up to 10⁵. The other 14 were off by a median factor of about 6,000, and by up to 10¹⁰ or more, nearly all too low, as were all 7 at attractive centres.", "barriers": "Missed. The cross-sections' own had a value for only 11, which missed by 0.02 eV on average, or as much as their size. Of the 16 classical barriers on the curves, 8 were under 0.1 eV, and the rest were 0.12 to 2.3 eV. So a high barrier or a small cross-section here doesn't show that the real capture is slow."}, "known_error": "A random sample, of 69 levels of 25 defects, was repeated in HSE06 in a cell about twice as large, at one k-point. In gaps over 2 eV the levels moved by 0.3% of the gap on average, the relaxation energies by 1.5% of their mean and the barriers by 5% of theirs. In narrower gaps those were 1.3%, 7% and 27%, the last mostly in a few cases. Cross-sections typically moved under twofold, but at worst by over 10⁵ (in Ge). By the later, fuller set of those repeats, about one in nine distances between the minima, and one in seven Huang–Rhys factors, moved by 10% or more. Searching 26 crossings in all coordinates changed their barriers by about 20% of their mean, and lowered 5 by over 0.1 eV. In a small cell, VASP's HSE06 repeated 172 sums of the two relaxation energies to 0.3% of their mean in the wider gaps, and to 0.5% in the narrower. In one more it ended in another electronic state, and was 55% higher. A barrier that rests on an extended curve is rough. Searching 61 defects again, with three times the random moves, found a lower state at 7 of their 183 stable charges (4%).", "definitions": "Q is the mass-weighted distance along the straight line from the higher charge's minimum (x = 0) to the lower's (x = 1). A charge's relaxation energy is its energy at the other's structure above its own minimum. Its phonon energy is from the cell's curvature along Q about that minimum, and its Huang–Rhys factor counts the phonons in its relaxation. A barrier on the curves is the least classical energy at which the two states meet, with the carrier at its band's edge. Tunnelling or a crossing off the line can make a real activation energy far lower, and a repulsive centre's field adds to it. Marcus's is (released − λ)²/4λ, for the mean relaxation energy λ, where the two are within twofold. A capture is inverted if it releases more than the final charge's relaxation energy. Light's energies are vertical ones, between the level and that band's edge. They're given where they lie in the gap and both charges keep the carrier on the defect, and don't show that it glows. A width is at half height, for a Gaussian. It takes one vibration along the line for all those in the cell, and so is narrower than they would give wherever soft and stiff ones both take part. A cross-section is for direct capture by many phonons alone, into one final structure, and is the coefficient over √(3kT/m), with the density-of-states mass. It leaves out capture through excited or hydrogen-like states, other vibrations, Auger capture and light, so a real one can be far larger. The carrier is taken to be in its band, though many oxides trap holes by themselves. A host's atom between the sites, with an empty site beside it, has sometimes just swung aside by about 1 Å, with its bonds whole. A small v is a vacancy.", "notes_with_values_in_HSE06_unless_they_name_another_method": ["In this host HSE06 traps a hole with no defect, about 0.35 eV from its band's edge. So a defect binds one only by as much as its level is deeper than that.", "Some of these results are doubtful; see the notes after them."], "band_gap_eV": {"HSE06": 5.62, "DD-r²SCAN": 6.33, "HISS": 6.49, "r²SCAN": 4.47}, "level_above_valence_band_eV": {"HSE06": 0.8, "DD-r²SCAN": 1.15, "HISS": 1.29, "r²SCAN": 0.18}, "distance_between_the_minima_u½Å": {"HSE06": 3.06, "DD-r²SCAN": 3.03, "HISS": 3.24, "r²SCAN": 2.58}, "longest_move_of_an_atom_Å": {"HSE06": 0.26, "DD-r²SCAN": 0.26, "HISS": 0.27, "r²SCAN": 0.22}, "part_of_each_relaxation_energy_from_ions_beyond_the_cell_eV": 0.29, "states": [{"charge": 0, "net_spin_μB": 1, "structure_in_HSE06": "One Ti lies on a 7-fold site of Hf, with 7 O at 1.93 to 2.30 Å. One Y lies on a 7-fold site of Zr, with 8 O at 2.15 to 3.01 Å. Those two atoms are 3.47 Å apart.", "relaxation_is_a_rough_one_from_an_extended_curve_in": "HSE06, DD-r²SCAN and r²SCAN", "relaxation_energy_eV": {"HSE06": 1.18, "DD-r²SCAN": 1.25, "HISS": 1.44, "r²SCAN": 0.85}, "phonon_energy_meV": {"HSE06": 32, "DD-r²SCAN": 33, "HISS": 32, "r²SCAN": 29}, "Huang_Rhys_factor": {"HSE06": 32.0, "DD-r²SCAN": 33.0, "HISS": 40.0, "r²SCAN": 23.0}}, {"charge": -1, "net_spin_μB": 0, "structure_in_HSE06": "One Ti lies on a 7-fold site of Hf, with 7 O at 1.87 to 2.60 Å. One Y lies on a 7-fold site of Zr, with 7 O at 2.16 to 2.38 Å. Those two atoms are 3.39 Å apart.", "relaxation_energy_eV": {"HSE06": 1.6, "DD-r²SCAN": 1.63, "HISS": 1.54, "r²SCAN": 1.24}, "phonon_energy_meV": {"HSE06": 34, "DD-r²SCAN": 35, "HISS": 33, "r²SCAN": 34}, "Huang_Rhys_factor": {"HSE06": 42.0, "DD-r²SCAN": 42.0, "HISS": 41.0, "r²SCAN": 31.0}}], "electron_capture": {"reaction": "Ti_Hf–Y_Zr(0) + e⁻ → Ti_Hf–Y_Zr(-1)", "centre": "neutral", "energy_released_eV": {"HSE06": 4.82, "DD-r²SCAN": 5.18, "HISS": 5.2, "r²SCAN": 4.29}, "barrier_on_the_curves_eV": {"HISS": "over 2.5"}, "Marcus's_barrier_eV": {"HSE06": 2.11, "DD-r²SCAN": 2.42, "HISS": 2.31, "r²SCAN": "over 2.5"}, "emitted_light_eV": {"HSE06": 3.22, "DD-r²SCAN": 3.55, "HISS": 3.66, "r²SCAN": 3.05}, "its_width_at_0_K_eV": {"HSE06": 0.64, "DD-r²SCAN": 0.65, "HISS": 0.58, "r²SCAN": 0.59}, "doubts_on_the_cross_section": "In HSE06 the capture releases over three times its relaxation energy, where one vibration gives far too little, and other routes usually take over.", "direct_multiphonon_cross_section_at_300_K_cm²": {"HSE06": "under 1e-24", "DD-r²SCAN": "under 1e-24", "HISS": "under 1e-24", "r²SCAN": "under 1e-24"}, "in_HSE06": {"coupling_eV_per_u½Å": 0.019, "coupling_taken_at": "Ti_Hf–Y_Zr(0)", "Sommerfeld_factor_at_300_K": 1.0}}, "hole_capture": {"reaction": "Ti_Hf–Y_Zr(-1) + h⁺ → Ti_Hf–Y_Zr(0)", "centre": "attractive", "energy_released_eV": {"HSE06": 0.8, "DD-r²SCAN": 1.15, "HISS": 1.29, "r²SCAN": 0.18}, "barrier_rests_on_an_extended_curve_in": "HSE06, DD-r²SCAN and r²SCAN", "barrier_on_the_curves_eV": {"HSE06": 0.04, "DD-r²SCAN": 0.0, "HISS": 0.01}, "Marcus's_barrier_eV": {"HSE06": 0.06, "DD-r²SCAN": 0.02, "HISS": 0.01, "r²SCAN": 0.18}, "absorbed_light_that_frees_the_carrier_eV": {"HSE06": 2.4, "DD-r²SCAN": 2.78, "HISS": 2.83, "r²SCAN": 1.42}, "doubts_on_the_cross_section": "A value over 1.7e-14 cm² passes what s-wave scattering allows at 300 K, so it only shows that the capture is very fast.", "direct_multiphonon_cross_section_at_300_K_cm²": {"HSE06": 1e-13, "DD-r²SCAN": 3.6e-13, "HISS": 3.7e-13, "r²SCAN": 1.3e-15}, "its_range_among_the_hybrids_in_decades": 0.6, "in_HSE06": {"coupling_eV_per_u½Å": 0.039, "coupling_taken_at": "Ti_Hf–Y_Zr(0)", "Sommerfeld_factor_at_300_K": 9.0, "coefficient_at_300_K_cm³_per_s": 7.6e-07, "cross_section_cm²": {"150 K": 1.7e-13, "450 K": 7.8e-14}, "its_activation_energy_near_300_K_eV": -0.02}}, "agreement_between_methods": {"the_level_lies": {"in the gap's lower half": "HSE06, DD-r²SCAN, HISS and r²SCAN"}, "the_lower_barrier_on_the_curves_is": {"the hole's": "HSE06, DD-r²SCAN, HISS and r²SCAN"}, "the_electron's_capture_is": {"inverted": "HSE06, DD-r²SCAN, HISS and r²SCAN"}, "the_hole's_capture_is": {"not inverted": "HSE06, DD-r²SCAN, HISS and r²SCAN"}, "range_of_λ_among_the_hybrids_as_percent_of_its_mean": 7}, "atoms_in_HSE06": {"orbital_that_takes_the_carrier": "By Löwdin's projections at x = 0.5 and one k-point, which can make like atoms differ, it has 39% on O4 (mostly p) and 39% on O1 (mostly p), and 3% on the half of the atoms that is furthest from the defect.", "bonds_and_near_distances_that_change_most_Å_from_0_to_-1": ["O1–O4 2.22 → 2.59", "O11–Ti1 2.296 → 2.596", "O1–Hf1 2.460 → 2.212", "O2–Ti1 1.941 → 2.093", "O5–Ti1 2.092 → 2.231", "O6–Ti1 2.103 → 1.975", "O4–Ti1 2.025 → 1.903"], "columns": "atom | place at x = 0, in Å from the defect's middle | move to x = 1, in Å | moments at x = 0 and 1, in μB | Bader charges likewise", "nearest_atoms": ["Ti1 | -1.14 -0.09 1.30 | 0.08 0.25 -0.01 | -0.03 0.00 | 2.43 2.43", "Y1 | 1.14 0.09 -1.30 | -0.01 0.00 0.03 | 0.01 0.00 | 2.28 2.27", "O1 | -1.86 1.53 0.52 | -0.18 0.06 0.04 | 0.47 0.00 | -1.04 -1.30", "O2 | -2.48 -0.92 2.43 | -0.01 0.03 -0.03 | 0.00 0.00 | -1.33 -1.36", "O3 | -0.21 -1.28 0.07 | -0.04 0.04 0.00 | 0.00 0.00 | -1.33 -1.36", "O4 | 0.33 1.15 0.66 | 0.17 -0.08 0.05 | 0.47 0.00 | -1.07 -1.32", "O5 | 0.09 -1.29 2.49 | 0.02 0.01 0.03 | 0.00 0.00 | -1.35 -1.36", "O6 | -0.70 0.98 3.06 | 0.01 0.04 -0.03 | 0.00 0.00 | -1.32 -1.31", "O7 | 2.03 1.86 -2.13 | 0.00 0.00 0.02 | 0.00 0.00 | -1.38 -1.38", "O8 | 2.54 -1.01 0.01 | 0.01 0.00 0.00 | 0.00 0.00 | -1.40 -1.40", "O9 | -0.67 1.13 -2.16 | -0.02 -0.01 0.03 | 0.00 0.00 | -1.36 -1.37", "O10 | 0.01 -1.38 -2.62 | 0.00 0.00 0.00 | 0.00 0.00 | -1.41 -1.41", "O11 | -2.78 -0.96 -0.06 | -0.10 -0.07 -0.08 | 0.01 0.00 | -1.35 -1.35", "O12 | 2.77 -1.00 -2.63 | 0.00 0.00 0.01 | 0.00 0.00 | -1.39 -1.39", "O13 | -4.62 1.08 0.51 | -0.09 -0.01 -0.01 | 0.02 0.00 | -1.37 -1.38", "Hf1 | -3.84 2.77 1.27 | 0.03 -0.06 -0.03 | 0.01 0.00 | 2.77 2.77"]}, "curves_in_HSE06": {"columns": "x | Q in u½Å | the cell's energy in eV above its own minimum, of Ti_Hf–Y_Zr(0) | of Ti_Hf–Y_Zr(-1). Brackets mark a point that the curve leaves out, as one charge's electrons are changing their state there or before it, and a dash one that wasn't obtained.", "points": ["-1.32 | -4.03 | 2.629 | (7.655)", "-1.01 | -3.07 | 1.428 | 5.683", "-0.69 | -2.11 | 0.626 | 3.939", "-0.37 | -1.12 | 0.165 | 2.515", "0.00 | 0.00 | 0.000 | 1.313", "0.25 | 0.76 | 0.067 | 0.730", "0.50 | 1.53 | 0.251 | 0.321", "0.75 | 2.29 | 0.521 | 0.080", "1.00 | 3.06 | (0.771) | 0.000", "1.33 | 4.07 | (0.891) | 0.140", "2.04 | 6.22 | (2.107) | 1.411", "2.39 | 7.31 | (3.285) | 2.620"]}, "host_crystal": {"primitive_cell_Å": ["0.0000 5.0511 0.0000", "-0.0077 0.0000 5.0781", "5.2654 0.0000 -0.0080"], "supercell_matrix": [[-2, 1, -1], [1, -2, -1], [-1, -2, 1]], "nearest_image_Å": 12.5, "means_over_directions_in_r²SCAN": {"optical_permittivity": 4.88, "static_permittivity": 23.6, "mean_longitudinal_optical_phonon_meV": 83}, "masses_of_one_band_and_valley_in_HSE06": {"electron": {"density_of_states": 1.8, "harmonic_mean": 1.8}, "hole": {"density_of_states": 2.5, "harmonic_mean": 1.7}}}, "notes_on_the_results": {"notes_with_values_in_HSE06_unless_they_name_another_method": ["The search for starts, in HSE06 or r²SCAN, met a state well under its own lowest Ti_Hf–Y_Zr(0), at this charge or another, in which the host had rearranged further or another defect had formed. That state wasn't taken as a start.", "This Ti_Hf–Y_Zr(-1) lies 0.08 eV above the lowest that was found at that charge, and so is metastable. The level between the two charges' lowest states is at 0.72 eV from the valence band's edge."]}, "run_times": ["HSE06 relaxation and search for lower electronic states in our DFT code, 4 runs (144 atoms): 28 to 56 s each on one H100.", "HSE06 in our DFT code: both charges' relaxations, the points of both curves, and the searches for lower electronic states (144 atoms): 315 s on one H100.", "HSE06 relaxation of the perfect supercell, and band edges in the primitive cell, in our DFT code (144 atoms): 24 s on one H200.", "HSE06 electron–phonon couplings with the band edges in our DFT code (144 atoms): 115 s on one H100.", "DD-r²SCAN in our DFT code: both charges' relaxations, the points of both curves, and the searches for lower electronic states (144 atoms): 313 s on one H100.", "DD-r²SCAN relaxation of the perfect supercell, and band edges in the primitive cell, in our DFT code (144 atoms): 24 s on one H200.", "HISS in our DFT code: both charges' relaxations, the points of both curves, and the searches for lower electronic states (144 atoms): 355 s on one H100.", "HISS relaxation of the perfect supercell, and band edges in the primitive cell, in our DFT code (144 atoms): 34 s on one H200.", "r²SCAN in our DFT code: both charges' relaxations, the points of both curves, and the searches for lower electronic states (144 atoms): 962 s on 32 vCPUs (Intel Xeon 6975P-C).", "r²SCAN relaxation of the perfect supercell, and band edges in the primitive cell, in our DFT code (144 atoms): 17 s on 32 vCPUs (AMD EPYC)."]}